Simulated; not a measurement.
{"formula": "Zr2N2Se", "space_group": "P6_3/mmc", "property": "relaxed structure and formation energy", "method": {"name": "r²SCAN", "program": "dft", "known_error": "On compounds other than oxides and halides in our tests, it missed measured formation enthalpies by 0.06 eV per atom and volumes by 1.6% on average. Its competing phases and elements may have used one too. Put on one zero, their energies agreed within 0.13 meV per atom in nine of ten, but about one magnetic run in fifty ended in another state."}, "notes": ["A learned potential took the relaxation's first steps, and DFT finished it. No distortion of lower symmetry was looked for, except any that an order of spins or orbitals brings, so the crystal may be unstable against one.", "The hull is built from a list of measured and predicted phases of these elements, in the same method. Most of those were relaxed by a learned potential and then loosely by DFT, which in a few left the potential's cell as it was.", "In our tests the cohesive energies of 22 transition metals missed by 0.4 eV per atom on average, and a compound carries its elements' errors in proportion.", "The formation energy is relative to ω-Zr (lower in r²SCAN than its usual form), N₂ molecules and trigonal Se."], "caution": "Some of these results are doubtful; see the notes after them.", "values": {"formation_energy_eV_per_atom": -1.892, "energy_above_hull_meV_per_atom": 0, "cohesive_energy_eV_per_atom": 6.59, "band_gap_eV": 0.67, "gap_is_direct": false, "least_direct_gap_eV": 1.87, "density_g_per_cm3": 6.27, "volume_Å3_per_atom": 15.32, "magnetic_order": "none", "dimensions_of_bonding": 3, "is_polar": false, "nearest_neighbours_Å": {"Zr–N": 2.15, "Zr–Se": 2.92}, "neighbours": {"Zr": "4 N (3 at 2.15 and 1 at 2.17 Å) and 3 Se at 2.92 Å", "N": "4 Zr (3 at 2.15 and 1 at 2.17 Å)", "Se": "6 Zr at 2.92 Å"}, "shortest_distances_of_other_pairs_Å": {"Zr–Zr": 3.35}, "lowest_mixture_of_other_formulas": [{"formula": "Zr3N4", "space_group": "Pnma", "share_of_atoms": 0.7, "formation_energy_eV_per_atom": -1.806, "structure_is_from": "the Materials Project"}, {"formula": "ZrSe2", "space_group": "P-3m1", "share_of_atoms": 0.3, "formation_energy_eV_per_atom": -1.577, "structure_is_from": "the Materials Project"}], "energy_above_that_mixture_meV_per_atom": -155}, "structure": {"cell": {"a": 3.653, "c": 13.259}, "sites": [["Zr", "4f", "1/3", "2/3", 0.0982], ["N", "4f", "1/3", "2/3", 0.5658], ["Se", "2b", 0, 0, 0.25]], "relaxed_in": "r²SCAN", "before_relaxation": {"source": "a calculated one from the Materials Project", "space_group": "P6_3/mmc", "cell": {"a": 3.654, "c": 13.262}, "sites": [["Zr", "4f", "1/3", "2/3", 0.0982], ["N", "4f", "1/3", "2/3", 0.5659], ["Se", "2b", 0, 0, 0.25]]}}, "notes_on_the_results": {"notes": ["With a gap as narrow as this crystal's, r²SCAN can put the wrong valley lowest, as it does in Ge.", "Through its 4 N and 3 Se, Zr shares a face with 1 Zr, edges with 9 Zr, and corners with 6 Zr.", "Learned potentials relaxed some other structures of this formula and put them higher, and DFT didn't calculate them, so one may still be lower. The nearest is in space group P-3m1, and is estimated to lie about 15 meV per atom higher.", "The relaxed crystal is itself among the listed phases, one from the Materials Project, and the Materials Project or the COD lists a sample in its space group.", "No moments survive from a start with parallel spins.", "The band gap is indirect, from Γ to K. The least direct gap lies at K.", "At its size, the gap in r²SCAN is typically 20 to 40% too narrow, by our tests, and can be under half the real one."]}, "run_times": {"relaxation_and_ground_state": ["r²SCAN single point, 3 runs (10 atoms): from 8 s (300 k-points) to 11 s (400 k-points) on 4 vCPUs (AMD EPYC), summing to 29 s.", "r²SCAN relaxation (10 atoms, 192 k-points, 5 steps): 13 s on 4 vCPUs (AMD EPYC).", "r²SCAN single point with band energies, 2 runs (10 atoms, 243 k-points): 8 s (bands at 6 k-points) and 9 s (bands at 91 k-points) on 4 vCPUs (AMD EPYC).", "Together these used 3.9 vCPU-minutes."]}}